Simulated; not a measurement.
{"material": "amorphous Ge₃₉Sb₂₃S₃₈", "nominal_atomic_percent": {"Ge": 39.0, "S": 38.0, "Sb": 23.0}, "how_its_cells_were_made": "A learned potential (a NEP) cooled 6 melts of about 100 atoms (starting temperature 1200 K) at 0.7 K/ps, under 0.3 GPa, and another, PET-MAD, annealed them. VASP, in r²SCAN+rVV10 without spin, then relaxed each glass's atoms and volume at 0 K. The melts were cooled under a load, which was chosen to bring six trial glasses near their measured densities. So fast a quench leaves more disorder than a real glass has, and the composition may really crystallise or unmix.", "cell": "Number 5 of 6. One cell's values scatter about the glass's.", "atoms_in_the_cell": {"Ge": 38, "S": 37, "Sb": 22}, "structure": {"method": "A learned potential's quench, last relaxed in r²SCAN+rVV10 by our DFT code.", "cubic_cell_side_angstrom": 13.721, "positions_angstrom": {"Ge": [[8.85, 6.13, 3.91], [2.92, 8.13, 10.21], [0.93, 8.91, 13.42], [2.19, 4.26, 10.24], [11.85, 13.64, 12.92], [11.06, 6.49, 7.28], [9.82, 2.91, 6.28], [13.47, 6.95, 12.23], [12.82, 2.48, 9.14], [5.82, 4.25, 3.54], [7.35, 12.32, 1.27], [6.3, 2.29, 13.07], [1.14, 2.5, 4.45], [1.5, 0.92, 11.78], [8.02, 2.91, 11.19], [12.59, 11.33, 12.56], [13.27, 0.94, 5.46], [0.53, 13.44, 2.41], [0.83, 3.77, 2.35], [0.48, 0.51, 9.51], [4.9, 10.16, 3.9], [10.5, 8.45, 11.1], [5.69, 10.19, 10.3], [0.22, 6.13, 4.73], [10.46, 5.51, 12.45], [7.41, 5.35, 11.89], [6.68, 6.81, 10.03], [0.69, 4.26, 8.27], [13.25, 6.52, 8.43], [11.65, 1.56, 7.21], [6.62, 11.98, 4.56], [0.15, 0.79, 0.22], [3.84, 0.28, 11.79], [9.93, 0.1, 0.79], [12.79, 9.13, 6.23], [11.22, 1.43, 11.0], [4.42, 8.92, 7.21], [4.6, 3.68, 10.21]], "S": [[10.72, 8.71, 7.03], [12.81, 7.98, 10.24], [5.18, 4.48, 12.27], [13.11, 2.77, 0.94], [3.25, 9.45, 5.39], [12.96, 8.22, 4.22], [4.78, 2.49, 4.55], [3.57, 7.06, 8.22], [7.99, 13.67, 13.32], [5.95, 8.2, 3.42], [2.16, 13.66, 8.14], [5.93, 13.25, 2.67], [4.98, 1.41, 10.14], [6.54, 10.39, 0.53], [12.76, 11.35, 6.22], [5.09, 8.04, 11.23], [10.73, 10.66, 11.44], [12.77, 12.52, 9.57], [0.71, 8.13, 7.38], [7.1, 5.25, 5.07], [9.5, 0.41, 9.94], [5.23, 13.0, 6.12], [12.6, 4.9, 12.08], [2.09, 6.23, 11.4], [4.55, 1.04, 0.06], [9.73, 5.87, 9.0], [6.61, 8.74, 6.76], [4.1, 10.54, 8.68], [2.89, 8.48, 0.75], [9.42, 11.99, 2.1], [2.87, 3.74, 1.45], [12.28, 0.12, 3.56], [1.58, 3.13, 12.05], [10.0, 2.84, 12.34], [13.66, 5.78, 2.42], [11.26, 7.68, 13.23], [2.25, 0.76, 3.44]], "Sb": [[8.68, 9.06, 0.62], [3.35, 10.76, 1.62], [6.94, 6.78, 0.41], [12.58, 9.88, 1.14], [8.34, 8.79, 3.56], [9.94, 1.98, 2.75], [0.82, 10.89, 2.99], [1.24, 10.51, 11.22], [5.88, 4.96, 8.2], [2.81, 3.49, 6.27], [3.06, 6.1, 5.09], [6.28, 1.43, 6.24], [9.04, 5.16, 1.4], [3.93, 5.74, 2.37], [8.86, 0.68, 5.1], [7.37, 2.91, 1.84], [7.8, 8.96, 8.9], [1.25, 12.61, 6.03], [3.97, 11.34, 12.25], [8.57, 3.75, 8.54], [11.03, 5.02, 5.04], [10.77, 12.92, 8.17]]}}, "density": {"method": "The volume that VASP's r²SCAN+rVV10 gave after the learned potential's quench.", "known_error": "It was about 4% under the measured density in 32 chalcogenide glasses and films.", "g_per_cm3": 4.26}, "thermal_conductivity": {"method": "Calculated by the harmonic theory of Allen and Feldman, in r²SCAN+rVV10 without spin, by our plane-wave PAW DFT code. That relaxed the cell's atoms again at its volume, to 0.003 eV/Å, and found its force constants by perturbation theory, at 300 eV and Γ. They were interpolated to 4×4×4 wavevectors, with the long-ranged forces of the Born charges. A mode's diffusivity sums its couplings to the others by the heat flux, and we gave that sum's delta function a Gaussian's standard deviation of 0.51 meV, which is four spacings of the lower half of the modes. The modes have Bose–Einstein statistics, and the structure is frozen at every temperature. Anharmonicity, the long free paths of sound waves, any electrons' heat and a film's interfaces are left out.", "known_error": "It usually reads low, and it failed its check on changes. For about 35 chalcogenide glasses and films at room temperature, it gave a median of about 0.75 of the measured value, and 0.6 to 1.15 for eight in ten. Most bulk selenides read about 0.7, as did Ge₂Sb₂Te₅, the best-measured film, while one laboratory's films and two Te-rich glasses mostly read high. It followed the changes among bulk Ge–Ga–Se glasses, but among like tellurides it did worse than assuming none. Other temperatures are unchecked, and many such glasses soften or crystallise below 600 K.", "at_300_k_w_per_m_k": 0.197, "along_x_y_and_z_at_300_k_w_per_m_k": [0.181, 0.205, 0.205], "by_temperature_w_per_m_k": {"100 K": 0.171, "150 K": 0.185, "200 K": 0.192, "250 K": 0.195, "300 K": 0.197, "400 K": 0.199, "500 K": 0.2, "600 K": 0.201}}, "dielectric_response": {"method": "Perturbation theory in r²SCAN+rVV10 by our DFT code, on one shifted k-point, with the ions' part from the harmonic modes at Γ. One soft mode can dominate that part in a cell.", "known_error": "These weren't checked against measurements, and defect levels in a quenched cell's gap can inflate them. In 99 chalcogenide cells the electronic constant was a median 6% above that of a method in VASP, and the static one 9%. In this cell, the program warned that the k-points may be too few for this response.", "electronic_dielectric_constant": 13.1, "static_dielectric_constant": 22.3, "mean_born_charges_e": {"Ge": 1.67, "S": -2.2, "Sb": 0.81}}, "run_times": ["r²SCAN+rVV10 relaxation, perturbation theory with a field and Allen–Feldman sums in our DFT code (97 atoms): 623 s on 16 vCPUs (AMD EPYC)."]}